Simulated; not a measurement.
{"formula": "Pd2PtAu2", "space_group": "C2/m", "property": "band gap", "method": {"name": "HSE06, without phonons or spin–orbit coupling", "program": "dft", "known_error": "In our tests HSE06 closed several narrow gaps, of up to 0.3 eV, and an optical one of 0.75 eV. A zero can also be false where the real crystal has a lower symmetry."}, "caution": "The crystal's structure or ground state is in some doubt; see the notes after the results.", "values": {"band_gap_eV": 0.0}, "structure": {"cell": {"a": 7.423, "b": 4.76, "c": 4.885, "beta": 110.58}, "sites": [["Pd", "4i", 0.3985, 0, 0.193], ["Pt", "2a", 0, 0, 0], ["Au", "4i", 0.201, 0, 0.6022]], "relaxed_in": "r²SCAN", "starting_structure": "a calculated one from the Alexandria database"}, "ground_state": {"method": "r²SCAN", "program": "dft", "energy_above_hull_meV_per_atom": 96, "band_gap_eV": 0.0, "band_gap_with_spin_orbit_eV": 0.0, "magnetic_order": "ferromagnetic", "kind_of_order_is_decided_in_this_method": false}, "notes_on_the_results": {"notes": ["Neither spin has a gap at the Fermi level in HSE06.", "The remaining notes are on the crystal's structure and ground state.", "The magnetic order is undecided, since the lowest states are too close to rank with confidence. DFT often gives a metal weak moments that the real one lacks, so this one's may not be real.", "The moments vanish in a run with spin–orbit coupling, so the magnetic order that is given may exist only without it."]}, "run_times": {"this_property": ["HSE06 single point with band energies (5 atoms, 180 k-points, bands at 14 k-points, spin-polarised): 49 s on 16 vCPUs (Intel Xeon)."]}}